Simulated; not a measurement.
{"formula": "AcMo3(BO3)4", "space_group": "R32", "property": "magnetic ordering temperature, exchange couplings and magnons", "method": {"name": "r²SCAN+U (U = 2.7 eV on Mo) fit to collinear orders' energies, with a classical Monte Carlo", "program": "The DFT code and UppASD 6.0.2", "known_error": "On oxides and fluorides with a U it was mostly too low, and came within a quarter of the measured ordering temperature for 7 of 9 in our first test but only 1 of 11 in a second, where it gave 0.1 to 2 times the measured one, and it was far too high for a ferromagnetic iodide."}, "notes": ["These values belong to the calculated collinear order, which may well not be the real one, and another order would have others.", "The couplings are from the energies of collinear orders, with the relaxed crystal held. 13 runs were made, in cells of up to 40 atoms. The k-meshes have 20 to 27 points. The order's distortion, which is averaged out of the structure, is left out of these runs too. It lowers the calculated order, so the model can understate that order's stability and its ordering temperature.", "The model leaves out anisotropy, which can hold a collinear order against a small gain.", "The Curie–Weiss temperature is much rougher than an ordering temperature, and can have the wrong sign where couplings compete.", "A coupling's neighbours are the number of such pairs that an atom of its first site has, on average.", "With the same couplings, quantum spins S would have mean-field and Curie–Weiss temperatures (S + 1)/S times as large as these classical ones.", "With a U the couplings and magnons may still be too strong. Classical spins order too low, which can hide that in the temperature.", "The values leave out spin–orbit coupling.", "The remaining notes are on the crystal's structure and ground state.", "The gap in r²SCAN+U may be too narrow, but a U on Mo or W can also open a gap in a crystal that is really a metal.", "r²SCAN+U can choose the wrong magnetic order, or give one to a crystal that really has none."], "caution": "Some of these results are doubtful; see the notes after them.", "values": {"neel_temperature_K": null, "mean_field_temperature_K": null, "curie_weiss_temperature_K": -79, "model_keeps_the_order": false, "magnon_bandwidth_meV": null, "mean_spins_with_what_they_induce_μB": {"Mo": 3.0}, "chief_couplings": [{"pair": "Mo–Mo", "distance_Å": 3.31, "neighbours": 2, "spins": "opposed", "J_meV": -12.3}, {"pair": "Mo–Mo", "distance_Å": 4.66, "neighbours": 2, "spins": "33% opposed", "J_meV": -0.31}, {"pair": "Mo–Mo", "distance_Å": 5.05, "neighbours": 4, "spins": "67% opposed", "J_meV": 0.45}, {"pair": "Mo–Mo", "distance_Å": 5.72, "neighbours": 2, "spins": "parallel", "J_meV": 0.02}, {"pair": "Mo–Mo", "distance_Å": 6.33, "neighbours": 4, "spins": "33% opposed", "J_meV": 0.6}, {"pair": "Mo–Mo", "distance_Å": 6.33, "neighbours": 2, "spins": "33% opposed", "J_meV": 0.47}, {"pair": "Mo–Mo", "distance_Å": 6.59, "neighbours": 2, "spins": "67% opposed", "J_meV": -0.06}]}, "structure": {"cell": {"a": 9.932, "c": 8.074}, "sites": [["Ac", "3a", 0, 0, 0], ["Mo", "9d", 0.5548, 0, 0], ["B", "3b", 0, 0, 0.5], ["B", "9e", 0.4415, 0, 0.5], ["O", "9e", 0.5818, 0, 0.5], ["O", "9e", 0.8611, 0, 0.5], ["O", "18f", 0.0249, 0.2185, 0.1824]], "relaxed_in": "r²SCAN+U (U = 2.7 eV on Mo)", "starting_structure": "a calculated one from the Alexandria database"}, "ground_state": {"method": "r²SCAN+U", "program": "dft", "energy_above_hull_meV_per_atom": 29, "magnetic_order": "antiferromagnetic"}, "notes_on_the_results": {"notes": ["They are fitted to E = −Σ J e·e over pairs of unit vectors, so a positive J favours parallel spins. There are 7 couplings, out to 6.6 Å, which take in those of longer bonds. The fit misses the energies by 0.01 meV per spin, where those energies span 25 meV per spin.", "All of one atom's couplings add up to: Mo +24.9 meV. In such a sum each counts as positive where it favours this order. In the model, parallel spins lie 23 meV per spin above this order, with the structure held.", "Cooled in UppASD, the model ends in a spiral or canted state, 0.19 meV per spin below this order. That gain is 1.5% of the cooled state's energy. In that state the Mo–Mo pairs at 5.05 Å that are parallel in this order have a mean cosine of −0.50, and the Mo–Mo pairs at 6.33 Å that are opposed in this order have a mean cosine of +0.62.", "In a classical Monte Carlo (UppASD) the cooled state orders at 19 K, against 98 K in mean field. Since that state isn't the collinear order that was calculated, neither of its temperatures is given as a value.", "The remaining notes are on the crystal's structure and ground state.", "In its magnetic order, a distortion shifts atoms by up to 0.01 Å, which is averaged out in the structure that is given.", "A U works against bonds between atoms of Mo or W, and favours moments in their place. In this crystal, atoms of Mo or W have moments, and their polyhedra share edges or faces. Not all such neighbours really bond. But if these do, their moments, their couplings and the gap may be false, and a form with shorter bonds may be more stable. An oxide may also seem much more stable than it is: of 36 with such moments, the U lowered the energy above the hull in 28, and by over 100 meV per atom in 11."]}, "run_times": {"this_property": ["r²SCAN+U single point, 13 runs (40 atoms, spin-polarised): from 23 s (3×3×3 k-mesh) to 58 s (24 k-points) on 16 vCPUs (Intel Xeon), summing to 8.2 min.", "UppASD, classical Heisenberg Monte Carlo temperature scan with the model's ground state (6 spins and 54 couplings per cell, supercells of some thousands of spins): 11 s on 16 vCPUs (Intel Xeon).", "Together these used 2.2 vCPU-hours."]}}